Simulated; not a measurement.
{"formula": "TaNi8Rh6", "space_group": "P-1", "property": "relaxed structure and formation energy", "method": {"name": "r²SCAN", "program": "dft", "known_error": "On magnetic metals in our tests, it missed measured formation enthalpies by 0.08 eV per atom and volumes by 2% on average. Its competing phases and elements may have used any of our builds. Put on one zero, their energies agreed within 0.13 meV per atom in nine of ten, but about one magnetic run in fifty ended in another state."}, "notes": ["A learned potential took the relaxation's first steps, and DFT finished it. No distortion of lower symmetry was looked for, except any that an order of spins or orbitals brings, so the crystal may be unstable against one.", "The values with spin–orbit coupling rest on a further run, with no atom moved and the spins started along c. All the others leave it out.", "The hull is built from a list of measured and predicted phases of these elements, in the same method. Most of those were relaxed by a learned potential and then loosely by DFT, which in a few left the potential's cell as it was.", "In our tests the cohesive energies of 22 transition metals missed by 0.4 eV per atom on average, and a compound carries its elements' errors in proportion.", "The states at the Fermi level are averaged over about 0.1 eV.", "A label such as Ni1 counts that element's sites, in the structure's order.", "The formation energy is relative to bcc Ta, ferromagnetic fcc Ni and fcc Rh.", "Our list of phases has no other structure of this formula, so none was compared.", "r²SCAN can give a metal moments that are too large, or that the real one lacks, and can choose the wrong order."], "values": {"formation_energy_eV_per_atom": -0.086, "energy_above_hull_meV_per_atom": 89, "cohesive_energy_eV_per_atom": 5.27, "band_gap_eV": 0.0, "states_at_fermi_level_per_eV_per_atom": 0.95, "unenhanced_sommerfeld_coefficient_mJ_per_K2_per_mol_of_atoms": 2.24, "density_g_per_cm3": 11.27, "volume_Å3_per_atom": 12.45, "magnetic_order": "ferromagnetic", "kind_of_order_is_decided_in_this_method": true, "net_moment_μB_per_formula_unit": 8.69, "formation_energy_with_spin_orbit_eV_per_atom": -0.086, "band_gap_with_spin_orbit_eV": 0.0, "states_at_fermi_level_with_spin_orbit_per_eV_per_atom": 0.95, "dimensions_of_bonding": 3, "is_polar": false, "nearest_neighbours_Å": {"Ni–Ni": 2.53, "Ni–Rh": 2.55, "Ta–Ni": 2.59}, "neighbours": {"Ta": "6 Ni (2 at 2.59, 2 at 2.63 and 2 at 2.65 Å) and 6 Rh (2 at 2.60, 2 at 2.61 and 2 at 2.64 Å) [cuboctahedron]", "Ni1 and Ni3": "6 Ni at 2.54 to 2.66 Å and 6 Rh at 2.55 to 2.61 Å [cuboctahedron]", "Ni2": "5 Ni at 2.53 to 2.64 Å, 6 Rh at 2.56 to 2.68 Å and 1 Ta at 2.65 Å [cuboctahedron]", "Ni4": "4 Ni at 2.53 to 2.62 Å, 6 Rh at 2.55 to 2.64 Å and 2 Ta at 2.59 and 2.63 Å [cuboctahedron]", "Rh1, Rh2 and Rh3": "8 Ni at 2.55 to 2.68 Å, 1 Ta at 2.60 to 2.64 Å and 3 Rh at 2.57 to 2.69 Å [cuboctahedron]"}, "lowest_mixture_of_other_formulas": [{"formula": "Ni4Rh", "space_group": "I4/m", "share_of_atoms": 0.667, "formation_energy_eV_per_atom": -0.002, "structure_is_from": "Alexandria"}, {"formula": "TaRh3", "space_group": "Pm-3m", "share_of_atoms": 0.267, "formation_energy_eV_per_atom": -0.649, "structure_is_from": "the Materials Project"}, {"formula": "Rh", "share_of_atoms": 0.067}], "energy_above_that_mixture_meV_per_atom": 89}, "structure": {"cell": {"a": 4.54, "b": 6.847, "c": 6.861, "alpha": 95.01, "beta": 108.53, "gamma": 109.02}, "sites": [["Ta", "1a", 0, 0, 0], ["Ni", "2i", 0.0629, 0.4656, 0.3322], ["Ni", "2i", 0.2721, 0.8582, 0.3317], ["Ni", "2i", 0.3272, 0.3335, 0.6661], ["Ni", "2i", 0.3989, 0.8019, 0.0028], ["Rh", "2i", 0.1411, 0.9377, 0.6673], ["Rh", "2i", 0.1981, 0.4026, 0.9965], ["Rh", "2i", 0.4759, 0.2733, 0.339]], "relaxed_in": "r²SCAN", "before_relaxation": {"source": "a calculated one from the Alexandria database", "space_group": "P-1", "cell": {"a": 4.577, "b": 6.917, "c": 6.932, "alpha": 94.85, "beta": 108.63, "gamma": 108.96}, "sites": [["Ta", "1a", 0, 0, 0], ["Ni", "2i", 0.0608, 0.4659, 0.3316], ["Ni", "2i", 0.2721, 0.8599, 0.3311], ["Ni", "2i", 0.3295, 0.3326, 0.6673], ["Ni", "2i", 0.3999, 0.8025, 0.0025], ["Rh", "2i", 0.14, 0.9357, 0.6667], ["Rh", "2i", 0.198, 0.4018, 0.997], ["Rh", "2i", 0.4729, 0.2729, 0.339]]}}, "run_times": {"relaxation_and_ground_state": ["The learned potential PET-OMat, first guess at the structure, which DFT may not use (15 atoms): 9 s on 4 vCPUs (AMD EPYC).", "r²SCAN single point, 49 runs: from 17 s (15 atoms, 200 k-points, light settings) to 4.5 min (30 atoms, 264 k-points, spin-polarised) on 16 vCPUs (Intel Xeon), summing to 51 min.", "r²SCAN relaxation, 2 runs (spin-polarised, 5 steps): 51 s (15 atoms, 240 k-points) and 2.7 min (30 atoms, 120 k-points) on 16 vCPUs (Intel Xeon).", "r²SCAN single point, with its SCF unconverged, 6 runs (spin-polarised, light settings): from 4.5 min (30 atoms, 96 k-points) to 39 min (15 atoms, 200 k-points) on 16 vCPUs (Intel Xeon), summing to 86 min.", "r²SCAN single point, 6 runs (spin-polarised, light settings): from 2.2 min (15 atoms, 200 k-points) to 11 min (30 atoms, 96 k-points) on 32 vCPUs, summing to 32 min.", "r²SCAN single point with band energies, 3 runs (15 atoms, 528 k-points, spin-polarised): from 2.1 min (bands at 236 k-points) to 2.5 min (bands at 237 k-points) on 16 vCPUs (Intel Xeon), summing to 6.8 min.", "r²SCAN single point with density of states (15 atoms, 108 k-points, 864-point k-mesh for the density of states, spin-polarised): 56 s on 16 vCPUs (Intel Xeon).", "r²SCAN+SOC single point with density of states (15 atoms, 108 k-points, 864-point k-mesh for the density of states): 5.2 min on 16 vCPUs (Intel Xeon).", "Together these used 58 vCPU-hours."]}}